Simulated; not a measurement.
{"formula": "LaCoRuGe2", "space_group": "I-4m2", "property": "relaxed structure and formation energy", "method": {"name": "r²SCAN", "program": "dft", "known_error": "On alloys and other crystals with few anions or none in our tests, it missed measured formation enthalpies by 0.05 eV per atom and volumes by 1.5% on average. Its competing phases and elements may have used one too. Put on one zero, their energies agreed within 0.13 meV per atom in nine of ten, but about one magnetic run in fifty ended in another state."}, "notes": ["A learned potential took the relaxation's first steps, and DFT finished it. No distortion of lower symmetry was looked for, except any that an order of spins or orbitals brings, so the crystal may be unstable against one.", "The hull is built from a list of measured and predicted phases of these elements, in the same method. Most of those were relaxed by a learned potential and then loosely by DFT, which in a few left the potential's cell as it was.", "In our tests the cohesive energies of 22 transition metals missed by 0.4 eV per atom on average, and a compound carries its elements' errors in proportion.", "The states at the Fermi level are averaged over about 0.1 eV.", "Our list of phases has no other structure of this formula, so none was compared.", "r²SCAN puts the magnetic metals Cr, Fe and Co too low in energy beside many of their compounds, so one that has been made can seem unstable, most of all where that element is among its competing phases. In our tests, the formation energies of CoSb, Co₂P, Zr₂Co, HfCo₂, FeGe, FeSi and Cr₃Si lay about 0.1 to 0.2 eV per atom above measured ones, but those of Pt's alloys with Cr or Fe (CrPt₃, FePt, FePt₃ and Fe₃Pt) lay about as far below.", "This is the lowest state found from six collinear starts."], "structure": {"cell": {"a": 4.158, "c": 10.395}, "sites": [["La", "2a", 0, 0, 0], ["Co", "2c", 0, 0.5, 0.25], ["Ru", "2d", 0, 0.5, 0.75], ["Ge", "4e", 0, 0, 0.3646]], "relaxed_in": "r²SCAN", "before_relaxation": {"source": "a calculated one, made by putting other elements into a structure from the Materials Project or the Crystallography Open Database and relaxing it with the learned potential PET-OMat", "space_group": "I-4m2", "cell": {"a": 4.183, "c": 10.426}, "sites": [["La", "2a", 0, 0, 0], ["Co", "2c", 0, 0.5, 0.25], ["Ru", "2d", 0, 0.5, 0.75], ["Ge", "4e", 0, 0, 0.3662]]}}, "values": {"formation_energy_eV_per_atom": -0.611, "energy_above_hull_meV_per_atom": 27, "cohesive_energy_eV_per_atom": 5.15, "band_gap_eV": 0.0, "states_at_fermi_level_per_eV_per_atom": 0.57, "unenhanced_sommerfeld_coefficient_mJ_per_K2_per_mol_of_atoms": 1.34, "density_g_per_cm3": 8.21, "volume_Å3_per_atom": 17.97, "magnetic_order": "none", "dimensions_of_bonding": 3, "is_polar": false, "nearest_neighbours_Å": {"Co–Ge": 2.4, "Ru–Ge": 2.4, "La–Ge": 3.26}, "neighbours": {"La": "8 Ge at 3.26 Å, 4 Co at 3.33 Å and 4 Ru at 3.33 Å [2 more Ge at 3.79 Å]", "Co": "4 Ge at 2.40 Å, 4 Ru at 2.94 Å and 4 La at 3.33 Å", "Ru": "4 Ge at 2.40 Å, 4 Co at 2.94 Å and 4 La at 3.33 Å", "Ge": "2 Co at 2.40 Å, 2 Ru at 2.40 Å, 1 Ge at 2.82 Å and 4 La at 3.26 Å [1 more La at 3.79 Å]"}, "lowest_mixture_of_other_formulas": [{"formula": "LaCo2Ge2", "space_group": "I4/mmm", "share_of_atoms": 0.5, "formation_energy_eV_per_atom": -0.537, "structure_is_from": "the Materials Project"}, {"formula": "LaRu2Ge2", "space_group": "I4/mmm", "share_of_atoms": 0.5, "formation_energy_eV_per_atom": -0.738, "structure_is_from": "the Materials Project"}], "energy_above_that_mixture_meV_per_atom": 27}, "notes_on_the_results": {"notes": ["The formation energy is relative to double hcp La, ferromagnetic fcc Co (lower in r²SCAN than its usual form), hcp Ru and diamond Ge."]}, "run_times": {"relaxation_and_ground_state": ["The learned potential PET-OMat, first guess at the structure, which DFT may not use (5 atoms): 10 s on 4 vCPUs (AMD EPYC).", "r²SCAN single point, 11 runs: from 8 s (5 atoms, 400 k-points, light settings) to 53 s (10 atoms, 200 k-points, spin-polarised, light settings) on 4 vCPUs (AMD EPYC), summing to 3.7 min.", "r²SCAN single point, 2 runs (10 atoms, spin-polarised): 37 s (288 k-points, light settings) and 49 s (576 k-points) on 16 vCPUs (AMD EPYC).", "r²SCAN relaxation (5 atoms, 400 k-points, 6 steps): 18 s on 4 vCPUs (AMD EPYC).", "r²SCAN single point with band energies (5 atoms, 512 k-points, bands at 210 k-points): 17 s on 4 vCPUs (AMD EPYC).", "Together these used 41 vCPU-minutes."]}}